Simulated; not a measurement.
{"formula": "Y3Al5O12", "space_group": "Ia-3d", "property": "a dopant's or impurity's charge states, levels and formation energy", "of": {"defect": "interstitial Co"}, "series": ["Guests between the atoms in Y3Al5O12 (Ia-3d)", "Co between the atoms in different crystals"], "results": {"r²SCAN": {"method": {"name": "r²SCAN supercell at one k-point, searched from several starting structures in PBEsol, corrected for its size, and set against HSE06's band edges", "program": "VASP 6.6.1 for the supercells and the alignment of the band edges, and our DFT code for the host's permittivities, gap in HSE06 and competing phases, with our own scripts for the search, the relaxations and the size correction", "known_error": "As it's run here, against 10 measured levels of interstitials (all in Si or Ge), this method was 0.08 eV off on average, or 7% of the gap (18% at worst), where guessing mid-gap is 27% off. Any that it didn't find in the gap (2) count as at its edge. That passed our mark. The tests of the method as it's run here weren't blind: the calculation, and our rules for which values count, were refined after results on those cases had been seen, though nothing was fitted to them. Formation energies were checked only for 8 interstitial 3d metals in Si, and were 0.43 eV (16%) from measured ones on average, and mostly too low.", "formation_energies": "They are VASP's, and aren't shifted to our DFT code's, since no repeat in that code gave one. Only one of the host's elements is set by our DFT code's formation energy of the host. VASP's PAW files here are lighter, and on 247 binary compounds such files' formation energies differed from our DFT code's by 2% on average, but by up to 0.6 eV an ion in oxides."}, "values": {"stable_charges": null, "transition_levels": null, "formation_energy_with_fermi_level_at_valence_band_top_eV": null, "formation_energy_with_fermi_level_in_mid_gap_eV": null}}, "HSE06": {"method": {"name": "HSE06 supercell at one k-point, with the atoms relaxed from where r²SCAN left them after a search in PBEsol, and also from where the other hybrid did, and corrected for its size", "program": "Our DFT code, after the semilocal runs in VASP 6.6.1, with our own scripts for the search, the relaxations and the size correction", "known_error": "As it's run here, against 9 measured levels of interstitials (all in Si or Ge), this method was 0.13 eV off on average, or 12% of the gap (28% at worst), where guessing mid-gap is 26% off. Any that it didn't find in the gap (2) count as at its edge. That missed our pass mark, since it lacked over a fifth of the levels. It gave no value for 1 more. The tests of the method as it's run here weren't blind: the calculation, and our rules for which values count, were refined after results on those cases had been seen, though nothing was fitted to them."}, "values": {"stable_charges": null, "transition_levels": null}}, "DD-RSH-CAM": {"method": {"name": "DD-RSH-CAM supercell at one k-point, with the atoms relaxed from where r²SCAN left them after a search in PBEsol, and also from where the other hybrid did, and corrected for its size", "program": "Our DFT code, after the semilocal runs in VASP 6.6.1, with our own scripts for the search, the relaxations and the size correction", "known_error": "As it's run here, against 9 measured levels of interstitials (all in Si or Ge), this method was 0.23 eV off on average, or 20% of the gap (54% at worst), and mostly too high, where guessing mid-gap is 26% off. Any that it didn't find in the gap (2) count as at its edge. That missed our pass mark, since it lacked over a fifth of the levels. It gave no value for 1 more. The tests of the method as it's run here weren't blind: the calculation, and our rules for which values count, were refined after results on those cases had been seen, though nothing was fitted to them."}, "values": {"stable_charges": null, "transition_levels": null}}}, "agreement": "No functional gave this defect settled charges or levels, so there are none to compare. At a charge of +4 the two hybrids ended in different structures. Each tried the other's only where its notes say so, and no value of r²SCAN's comes from either. At a charge of +5 their spins differ, with a net moment of 2 μB in r²SCAN, 2 μB in HSE06 and 6 μB in DD-RSH-CAM. At a charge of +4 their spins differ, with a net moment of 1 μB in r²SCAN, 1 μB in HSE06 and 5 μB in DD-RSH-CAM.", "explaining_quantities": {"about": "These are for the first supercell, and the charges that came out stable, except those whose energy is only an estimate. Each functional relaxes from the last one's structure, and stops once it's predicted to gain under 8 meV more (16 in r²SCAN, after its first step), so distances may be a few hundredths of an Å off its own minimum, or still the last one's. One k-point can split bonds that should be equal, by as much as 6% for a soft centre in a narrow gap, and so a splitting of that size doesn't show a real distortion. A guest's move off its site may be false too. Orbitals are Kohn–Sham ones at the supercell's one k-point, which misses the band edges, and count from that functional's own valence-band top with no correction for the cell's charge, so they aren't transition levels. The nearest atoms needn't all be bonded.", "host_band_edges_on_r²SCAN's_structure_with_the_mean_potentials_aligned": {"r²SCAN": {"valence_band_top_eV": 0.0, "conduction_band_bottom_eV": 5.12}, "HSE06": {"valence_band_top_eV": -0.83, "conduction_band_bottom_eV": 5.42}}, "r²SCAN": {"moments_and_shares": "within VASP's atomic spheres", "by_charge": {"+4": {"is_settled": false, "nearest_atoms_Å": {"O": [1.74, 1.86, 1.87, 1.91, 1.98, 2.15]}, "largest_move_of_a_host_atom_Å": 1.1, "the_cell's_moment_μB": 1, "moment_on_the_guest_μB": 0.73, "highest_filled_orbital": {"eV": 0.05, "percent_on_the_guest": 40}, "lowest_empty_orbital": {"eV": 0.94, "percent_on_the_guest": 67}}, "+3": {"is_settled": false, "nearest_atoms_Å": {"O": [1.72, 1.98, 1.99, 1.99]}, "largest_move_of_a_host_atom_Å": 1.28, "the_cell's_moment_μB": 4, "moment_on_the_guest_μB": 2.9, "highest_filled_orbital": {"eV": 0.03, "percent_on_the_guest": 31}, "lowest_empty_orbital": {"eV": 1.53, "percent_on_the_guest": 77}}, "+2": {"is_settled": false, "nearest_atoms_Å": {"O": [1.83, 2.0, 2.01, 2.1]}, "largest_move_of_a_host_atom_Å": 1.22, "the_cell's_moment_μB": 3, "moment_on_the_guest_μB": 2.53, "highest_filled_orbital": {"eV": 1.67, "percent_on_the_guest": 81}, "lowest_empty_orbital": {"eV": 3.23, "percent_on_the_guest": 86}}, "+1": {"is_settled": false, "nearest_atoms_Å": {"O": [1.83, 1.91, 2.09, 2.16]}, "largest_move_of_a_host_atom_Å": 0.58, "the_cell's_moment_μB": 2, "moment_on_the_guest_μB": 1.8, "highest_filled_orbital": {"eV": 2.6, "percent_on_the_guest": 86}, "lowest_empty_orbital": {"eV": 4.67, "percent_on_the_guest": 73}}, "0": {"is_settled": false, "nearest_atoms_Å": {"O": [1.83, 1.9, 2.21], "Al": [2.28]}, "largest_move_of_a_host_atom_Å": 0.51, "the_cell's_moment_μB": 1, "moment_on_the_guest_μB": 1.03, "highest_filled_orbital": {"eV": 3.74, "percent_on_the_guest": 78}, "lowest_empty_orbital": {"eV": 5.41, "percent_on_the_guest": 1}}, "-1": {"is_settled": false, "nearest_atoms_Å": {"O": [1.88, 2.01, 2.13], "Al": [2.21], "Y": [2.22]}, "largest_move_of_a_host_atom_Å": 0.54, "the_cell's_moment_μB": 0, "highest_filled_orbital": {"eV": 4.18, "percent_on_the_guest": 75}, "lowest_empty_orbital": {"eV": 5.44, "percent_on_the_guest": 2}}}}, "HSE06": {"moments_and_shares": "Hirshfeld's and Voronoi's, in our DFT code", "by_charge": {"+3": {"is_settled": false, "nearest_atoms_Å": {"O": [1.71, 1.97, 1.97, 1.98]}, "largest_move_of_a_host_atom_Å": 1.29, "the_cell's_moment_μB": 4, "moment_on_the_guest_μB": 3.02, "highest_filled_orbital": {"eV": -0.16, "percent_on_the_guest": 1}, "lowest_empty_orbital": {"eV": 3.26, "percent_on_the_guest": 74}}, "+2": {"is_settled": false, "nearest_atoms_Å": {"O": [1.84, 2.0, 2.01, 2.09]}, "largest_move_of_a_host_atom_Å": 1.23, "the_cell's_moment_μB": 3, "moment_on_the_guest_μB": 2.58, "highest_filled_orbital": {"eV": 1.0, "percent_on_the_guest": 64}, "lowest_empty_orbital": {"eV": 5.44, "percent_on_the_guest": 77}}, "+1": {"is_settled": false, "nearest_atoms_Å": {"O": [1.84, 1.91, 2.1, 2.16]}, "largest_move_of_a_host_atom_Å": 0.59, "the_cell's_moment_μB": 2, "moment_on_the_guest_μB": 1.8, "highest_filled_orbital": {"eV": 2.45, "percent_on_the_guest": 77}, "lowest_empty_orbital": {"eV": 6.42, "percent_on_the_guest": 26}}, "0": {"is_settled": false, "nearest_atoms_Å": {"O": [1.82, 1.91, 2.24], "Al": [2.28]}, "largest_move_of_a_host_atom_Å": 0.51, "the_cell's_moment_μB": 1, "moment_on_the_guest_μB": 1.03, "highest_filled_orbital": {"eV": 3.83, "percent_on_the_guest": 70}, "lowest_empty_orbital": {"eV": 6.58, "percent_on_the_guest": 1}}}}, "DD-RSH-CAM": {"moments_and_shares": "Hirshfeld's and Voronoi's, in our DFT code", "by_charge": {"+5": {"is_settled": false, "nearest_atoms_Å": {"O": [1.94, 1.94, 1.96, 1.96, 2.08, 2.08]}, "largest_move_of_a_host_atom_Å": 1.06, "the_cell's_moment_μB": 6, "moment_on_the_guest_μB": 3.41, "highest_filled_orbital": {"eV": -0.12, "percent_on_the_guest": 0}, "lowest_empty_orbital": {"eV": 4.19, "percent_on_the_guest": 5}}, "+4": {"is_settled": false, "nearest_atoms_Å": {"O": [1.76, 1.97, 1.97, 1.97, 2.11]}, "largest_move_of_a_host_atom_Å": 1.28, "the_cell's_moment_μB": 5, "moment_on_the_guest_μB": 3.33, "highest_filled_orbital": {"eV": -0.19, "percent_on_the_guest": 0}, "lowest_empty_orbital": {"eV": 4.32, "percent_on_the_guest": 3}}, "+3": {"is_settled": false, "nearest_atoms_Å": {"O": [1.73, 1.96, 1.97, 1.98, 2.15]}, "largest_move_of_a_host_atom_Å": 1.29, "the_cell's_moment_μB": 4, "moment_on_the_guest_μB": 3.31, "highest_filled_orbital": {"eV": -0.15, "percent_on_the_guest": 0}, "lowest_empty_orbital": {"eV": 6.23, "percent_on_the_guest": 68}}, "+2": {"is_settled": false, "nearest_atoms_Å": {"O": [1.87, 2.04, 2.04, 2.07, 2.28]}, "largest_move_of_a_host_atom_Å": 1.26, "the_cell's_moment_μB": 3, "moment_on_the_guest_μB": 2.74, "highest_filled_orbital": {"eV": 0.35, "percent_on_the_guest": 33}, "lowest_empty_orbital": {"eV": 8.22, "percent_on_the_guest": 6}}, "+1": {"is_settled": false, "nearest_atoms_Å": {"O": [1.86, 1.92, 2.12, 2.16]}, "largest_move_of_a_host_atom_Å": 0.6, "the_cell's_moment_μB": 2, "moment_on_the_guest_μB": 1.91, "highest_filled_orbital": {"eV": 2.69, "percent_on_the_guest": 76}, "lowest_empty_orbital": {"eV": 8.33, "percent_on_the_guest": 3}}, "0": {"is_settled": false, "nearest_atoms_Å": {"O": [1.9, 1.94, 2.21, 2.22], "Al": [2.35]}, "largest_move_of_a_host_atom_Å": 0.56, "the_cell's_moment_μB": 1, "moment_on_the_guest_μB": 1.59, "highest_filled_orbital": {"eV": 6.03, "percent_on_the_guest": 38}, "lowest_empty_orbital": {"eV": 8.39, "percent_on_the_guest": 1}}, "-1": {"is_settled": false, "nearest_atoms_Å": {"O": [1.93, 2.07, 2.14, 2.15], "Al": [2.22]}, "largest_move_of_a_host_atom_Å": 0.59, "the_cell's_moment_μB": 0, "moment_on_the_guest_μB": 1.48, "highest_filled_orbital": {"eV": 6.06, "percent_on_the_guest": 14}, "lowest_empty_orbital": {"eV": 8.38, "percent_on_the_guest": 3}}}}}, "structure": {"host": {"relaxed_in": "r²SCAN", "relaxed_by": "our DFT code", "cell": {"a": 12.01}, "sites": [["Y", "24c", 0.125, 0, 0.25], ["Al", "16a", 0, 0, 0], ["Al", "24d", 0.375, 0, 0.25], ["O", "96h", 0.0307, 0.0504, 0.649]], "starting_structure": "a measured one from the Crystallography Open Database"}, "defect_in_r²SCAN": {"supercell_vectors_Å": [[6.005, 6.005, -6.005], [6.005, 6.005, 6.005], [6.005, -6.005, -6.005]], "the_16_nearest_atoms_from_the_guest_by_charge_Å": {"+4, not settled": [["O", -1.74, -0.13, -0.01], ["O", 0.39, -0.6, -1.72], ["O", 0.28, 0.41, 1.8], ["O", 0.41, -1.83, 0.38], ["O", -0.32, 1.94, -0.23], ["O", 1.95, 0.87, -0.22], ["Al", 1.03, 1.85, 0.92], ["Al", -0.3, -2.19, -1.27], ["Al", -2.21, 1.69, -0.66], ["Al", 0.9, -1.42, 2.44], ["Y", 0.93, 1.75, -2.22], ["Y", 2.55, -1.42, -0.64], ["O", -1.53, 1.3, -2.39], ["O", 2.63, -1.03, 1.74], ["Y", -2.22, 0.13, 2.46], ["O", -0.89, -1.7, 2.93]], "+3, not settled": [["O", -1.71, 0.11, 0.09], ["O", 0.68, -1.82, 0.38], ["O", 0.71, -0.56, -1.77], ["O", 0.54, 0.56, 1.83], ["O", -0.11, 2.23, -0.24], ["Al", 1.22, 1.96, 0.89], ["Al", 0.02, -2.16, -1.31], ["O", 2.32, 1.21, -0.26], ["Al", -2.01, 1.93, -0.64], ["Al", 1.13, -1.21, 2.45], ["Y", 2.76, -1.17, -0.63], ["O", -1.32, 1.47, -2.37], ["Y", 1.15, 1.92, -2.18], ["Y", -2.02, 0.32, 2.46], ["O", -1.66, -2.46, -1.31], ["O", -0.68, -1.5, 2.93]], "+2, not settled": [["O", -1.82, 0.12, 0.08], ["O", 0.67, -0.59, -1.78], ["O", 0.49, 0.55, 1.87], ["O", 0.66, -1.95, 0.38], ["O", -0.18, 2.34, -0.22], ["Al", 1.13, 1.94, 0.9], ["Al", -0.07, -2.15, -1.27], ["O", 2.26, 1.2, -0.25], ["Al", -2.07, 1.86, -0.6], ["Al", 1.06, -1.24, 2.43], ["Y", 2.67, -1.22, -0.61], ["Y", 1.07, 1.88, -2.16], ["O", -1.37, 1.44, -2.36], ["Y", -2.06, 0.3, 2.41], ["O", -1.73, -2.5, -1.3], ["O", -0.74, -1.54, 2.92]], "+1, not settled": [["O", 0.95, -1.55, -0.24], ["O", -1.38, 0.97, -0.89], ["O", -1.26, -0.63, 1.54], ["O", 0.12, 1.82, 1.15], ["Al", -0.2, -2.03, 1.08], ["Al", -1.82, 1.4, 0.93], ["Y", 1.74, 1.67, -0.62], ["Al", -1.76, -0.24, -2.13], ["O", 2.59, 0.68, 1.27], ["Al", 1.32, 1.24, 2.38], ["O", 1.9, 0.1, -2.32], ["O", -0.47, -1.34, -2.66], ["Al", 1.34, -1.78, -2.09], ["O", -1.39, -3.04, 0.32], ["O", 1.01, -2.43, 2.23], ["Y", 2.85, -1.74, 0.94]], "0, not settled": [["O", 0.93, -1.57, -0.12], ["O", -1.52, 0.9, -0.7], ["O", 0.01, 1.75, 1.35], ["Al", -0.29, -1.92, 1.2], ["Y", 1.64, 1.52, -0.5], ["O", -1.47, -0.69, 1.82], ["Al", -1.89, 1.27, 1.12], ["Al", -1.81, -0.31, -1.95], ["O", -0.53, -1.41, -2.53], ["Al", 1.29, -1.82, -1.95], ["O", 2.54, 0.62, 1.45], ["O", 1.94, 0.01, -2.28], ["Al", 1.24, 1.16, 2.52], ["O", -1.42, -3.06, 0.49], ["O", 0.62, 2.44, -2.31], ["Y", 2.77, -1.79, 1.09]], "-1, not settled": [["O", 0.52, -1.69, -0.63], ["O", -0.28, 1.74, 0.98], ["O", -1.63, 0.76, -1.13], ["Al", -0.55, -1.99, 0.79], ["Y", 1.42, 1.43, -0.92], ["O", -1.77, -0.76, 1.38], ["Al", 0.98, 0.97, 2.05], ["Al", -2.12, 1.17, 0.66], ["O", 2.46, 0.7, 1.1], ["Y", 2.36, -1.68, 0.65], ["Al", -2.05, -0.39, -2.37], ["O", 1.65, -0.06, -2.71], ["Al", 1.0, -1.89, -2.38], ["O", 0.61, -2.61, 1.96], ["O", 0.36, -0.11, 3.33], ["O", -0.79, -1.48, -2.97]]}}}, "notes": {"on all the methods": ["Charges from +5 to −1 were calculated, in a supercell of 80 atoms whose images lie 10.4 Å apart. There, at one mean-value k-point, away from Γ, VASP relaxed 52 defect structures with PBEsol, and then, with r²SCAN, the best at each charge that the defect held. A relaxation stops, often at its first step in the second functional, once it is predicted to gain under 4 meV more in the first or 8 meV in the second (16 after its first step), and that gain is counted. One that runs out of steps may have up to 50 meV left. The size correction (after Kumagai and Oba) uses a static permittivity of 11.2.", "Only its likeliest places were calculated, so a lower one may have been missed.", "A guest that takes a host atom's site, and leaves that atom between the others, can count as this defect too, but the search often misses such forms. The values aren't compared with those of the two as separate defects, which may cost less.", "Only the nearest neighbours are listed, so longer bonds may be left out.", "Every value leaves out spin–orbit coupling, which in r²SCAN hardly changes the host's gap.", "The host was relaxed with its symmetry kept. On a coarser k-mesh that both codes took, VASP's gap with the supercell's PAW files differs from our DFT code's in HSE06 by +0.012 eV (+0.2%).", "DD-RSH-CAM's share of exact exchange comes from the electronic permittivity in r²SCAN, and wasn't made self-consistent. Fitted to the screening in the random-phase approximation on r²SCAN's bands, its inverse range is 1.45 Å⁻¹.", "The search can miss a lower structure. In the quickest 59 settled defects of a random sample, twelve further random starting structures at each charge that they held lowered the least energy at some Fermi level by over 0.1 eV in 8, in r²SCAN's first supercell, and by up to 1.3 eV (26% of that gap). This record's search had no such random structures.", "To scale any error here, 0.1 eV is 1.6% of this crystal's gap in HSE06. The tests and other runs of ours that the methods' notes cite mostly used earlier builds of the programs."], "on r²SCAN": ["The band edges are HSE06's, by our DFT code, 6.3 eV apart, with the top placed by VASP. Aligned by the mean electrostatic potential, HSE06's valence-band top lies 0.83 eV below r²SCAN's, and its conduction-band bottom 0.31 eV above r²SCAN's, whose gap is 5.12 eV with the supercell's settings. Unless it is said below, a deep level stays put while those edges move, so its depth changes by that edge's shift.", "The defect's levels aren't settled, since at a charge of −1 a run didn't finish or didn't settle.", "The study goes on without counting those runs of the defect, so none of the numbers below is settled. As the Fermi level rises through the gap, the defect's charge goes from +4 to +3, then +2, then +1, then 0, then −1. (+4/+3) lies 0.40 eV above the valence-band top and 5.85 eV below the conduction-band bottom. (+3/+2) lies 1.56 eV above the valence-band top and 4.70 eV below the conduction-band bottom. (+2/+1) lies 3.44 eV above the valence-band top and 2.82 eV below the conduction-band bottom. (+1/0) lies 4.93 eV above the valence-band top and 1.32 eV below the conduction-band bottom. (0/−1) lies 6.03 eV above the valence-band top and 0.22 eV below the conduction-band bottom.", "At a charge of +3, with four unpaired electrons and 75% of the atoms' spin on one Co, it has 4 O at 1.72 to 1.99 Å, and one Al atom has moved 1.3 Å away from it. At a charge of +2, with three unpaired electrons and 86% of the atoms' spin on one Co, it has 4 O at 1.83 to 2.10 Å, and one Al atom has moved 1.2 Å away from it. At a charge of +4, with one unpaired electron and 67% of the atoms' spin on one Co, it has 5 O at 1.74 to 1.98 Å, and one Al atom has moved 1.1 Å away from it. At a charge of +1, with two unpaired electrons and 92% of the atoms' spin on one Co, it has 4 O at 1.83 to 2.16 Å. At a charge of 0, with one unpaired electron and 84% of the atoms' spin on one Co, it has 3 O at 1.83 to 2.21 Å.", "Formation energy, not settled: 4.13 eV with the Fermi level in mid-gap (−4.08 eV at the valence-band top and 6.02 eV at the conduction-band bottom), under the conditions of growth that favour the defect most, with a chemical potential, counted from the element at 0 K, of 0.00 eV for Co, in equilibrium with elemental Co. Where the energy is below zero, the defect would form until it had moved the Fermi level.", "At a charge of +1 the defect can capture a hole from the valence-band top, which frees 3.44 eV. Its luminescence isn't settled, since its levels aren't, so these numbers are only for information. The atoms then move, by 12.9 amu^½ Å in mass-weighted distance, and give 1.60 eV to phonons, so the emission peaks at 1.83 eV. Of that relaxation, 0.49 eV is the correction for the cell's size, mostly for the ions' polarisation beyond it. The motion and its forces are only those within the cell. By the forces that set off that motion, the phonons' mean energy is 53 meV, and so the Huang–Rhys factor is 30. That makes the band 0.69 eV wide at half its height in the cold, and 0.78 eV at 300 K. The two states' parabolas cross 0.52 eV up, which is the classical barrier to capture without light. Any error in HSE06's gap passes into these energies.", "At a charge of −1 at least one starting structure didn't settle, or moved atoms too far out for this cell, and is left out. Where Co has a partly filled d or f shell, its levels are less sure, since r²SCAN misplaces such a shell.", "The chemical potentials rest on energies at 0 K in r²SCAN, by our DFT code, of the elements, the host and any competing phases, each relaxed within its symmetry and searched for lower magnetic states in small cells. Those phases were picked from lists of known and predicted crystals by earlier calculations and learned potentials' estimates, so one may have been missed. Unmeasured cells that seem to be only the host with a little of the guest weren't counted."], "on HSE06": ["The defect's levels aren't settled, since at a charge of −1 a run didn't finish or didn't settle. The study goes on without counting those runs of the defect, so none of the numbers below is settled.", "Our DFT code then relaxed the perfect cell and 14 of the defect's structures in HSE06, on the same lattice. The perfect cell's atoms moved by up to 0.01 Å, which gained 0.02 eV, and the defect's structures were given the same moves beforehand. The valence-band top and the gap of 6.28 eV are HSE06's by our DFT code for the crystal's own cell, whose atoms were relaxed likewise, but on a k-mesh and with its symmetry kept. That widened the gap by 0.03 eV.", "At each structure's end our DFT code searched for a lower electronic state, with the net spin free. The atoms were held in that search, so it can miss a state that is lower only once they have moved. For the states that count it found none more than 0.03 eV lower.", "At a charge of +5 the defect was also relaxed from the structure and spin that it has in DD-RSH-CAM, which gave no clearly lower state that it holds tightly. At a charge of +4 the defect was also relaxed from the structure and spin that it has in DD-RSH-CAM, which gave no clearly lower state that it holds tightly. At a charge of −1 the defect was also relaxed from the structure and spin that it has in DD-RSH-CAM, which gave no clearly lower state that it holds tightly.", "As the Fermi level rises through the gap, the defect's charge goes from +3 to +2, then +1, then 0. (+3/+2) lies 1.22 eV above the valence-band top and 5.06 eV below the conduction-band bottom. (+2/+1) lies 3.68 eV above the valence-band top and 2.61 eV below the conduction-band bottom. (+1/0) lies 5.21 eV above the valence-band top and 1.07 eV below the conduction-band bottom.", "Counting from the valence-band top, the study from r²SCAN's energies, in HSE06's gap of 6.25 eV on r²SCAN's structure, has (+4/+3) at 0.40 eV; (+3/+2) at 1.56 eV; (+2/+1) at 3.44 eV; (+1/0) at 4.93 eV; (0/−1) at 6.03 eV.", "At a charge of +3, with four unpaired electrons and 75% of the atoms' spin on one Co, it has 4 O at 1.71 to 1.98 Å, and one Al atom has moved 1.3 Å away from it. At a charge of +2, with three unpaired electrons and 86% of the atoms' spin on one Co, it has 4 O at 1.84 to 2.09 Å, and one Al atom has moved 1.2 Å away from it. At a charge of +1, with two unpaired electrons and 90% of the atoms' spin on one Co, it has 4 O at 1.84 to 2.16 Å. At a charge of 0, with one unpaired electron and 86% of the atoms' spin on one Co, it has 2 O at 1.82 to 1.91 Å.", "The defect's own relaxation in HSE06 gained 0.09 eV at +5, 0.05 eV at +4, 0.03 eV at +3, 0.03 eV at +2, 0.01 eV at +1, 0.02 eV at 0 and 0.03 eV at −1.", "At a charge of +1 the defect can capture a hole from the valence-band top, which frees 3.68 eV. Its luminescence isn't settled, since its levels aren't, so these numbers are only for information. The atoms then move, by 13.0 amu^½ Å in mass-weighted distance, and give 1.75 eV to phonons, so the emission peaks at 1.93 eV. Of that relaxation, 0.49 eV is the correction for the cell's size, mostly for the ions' polarisation beyond it. The motion and its forces are only those within the cell. By the forces that set off that motion, the phonons' mean energy is 55 meV, and so the Huang–Rhys factor is 32. That makes the band 0.73 eV wide at half its height in the cold, and 0.82 eV at 300 K. The two states' parabolas cross 0.53 eV up, which is the classical barrier to capture without light. Any error in HSE06's gap passes into these energies.", "At a charge of −1 at least one starting structure didn't settle, or moved atoms too far out for this cell, and is left out. Where Co has a partly filled d or f shell, its levels are less sure, since its starting structures and spins come from semilocal functionals, and a hybrid too can misplace such a shell."], "on DD-RSH-CAM": ["The defect's levels aren't settled, since at a charge of −1 a run didn't finish or didn't settle. The study goes on without counting those runs of the defect, so none of the numbers below is settled.", "Our DFT code then relaxed the perfect cell and 13 of the defect's structures in DD-RSH-CAM, on the same lattice. The perfect cell's atoms moved by up to 0.02 Å, which gained 0.08 eV, and the defect's structures were given the same moves beforehand. The valence-band top and the gap of 8.08 eV are DD-RSH-CAM's by our DFT code for the crystal's own cell, whose atoms were relaxed likewise, but on a k-mesh and with its symmetry kept. That widened the gap by 0.01 eV. DD-RSH-CAM's share of exact exchange falls from 100% at short range to 29% at long range, which is the inverse of the crystal's electronic permittivity, and is half way between at 0.3 Å.", "At each structure's end our DFT code searched for a lower electronic state, with the net spin free. The atoms were held in that search, so it can miss a state that is lower only once they have moved. At a charge of +5 the state that counts is that search's, with six unpaired electrons, and lies 1.19 eV below the state with four unpaired electrons from which the search began, which is part of its gain on relaxing. At a charge of +4 the state that counts is that search's, with five unpaired electrons, and lies 1.41 eV below the state with one unpaired electron from which the search began, which is part of its gain on relaxing. At a charge of −1 the state that counts is that search's, with opposed moments and no net spin, and lies 0.88 eV below the state with no net spin from which the search began, which is part of its gain on relaxing.", "At a charge of +4 the defect was also relaxed from the structure and spin that it has in HSE06, which gave no clearly lower state that it holds tightly. At a charge of −1 the defect was also relaxed from the structure and spin that it has in HSE06, which gave no clearly lower state that it holds tightly.", "As the Fermi level rises through the gap, the defect's charge goes from +5 to +4, then +3, then +2, then +1, then 0, then −1. (+5/+4) lies 0.13 eV above the valence-band top and 7.95 eV below the conduction-band bottom. (+4/+3) lies 0.79 eV above the valence-band top and 7.29 eV below the conduction-band bottom. (+3/+2) lies 2.26 eV above the valence-band top and 5.82 eV below the conduction-band bottom. (+2/+1) lies 5.99 eV above the valence-band top and 2.09 eV below the conduction-band bottom. (+1/0) lies 7.29 eV above the valence-band top and 0.79 eV below the conduction-band bottom. (0/−1) lies 7.80 eV above the valence-band top and 0.28 eV below the conduction-band bottom.", "Counting from the valence-band top, the study from r²SCAN's energies, in HSE06's gap of 6.3 eV, has (+4/+3) at 0.40 eV; (+3/+2) at 1.56 eV; (+2/+1) at 3.44 eV; (+1/0) at 4.93 eV; (0/−1) at 6.03 eV. That puts (+4/+3) 5.85 eV, (+3/+2) 4.70 eV, (+2/+1) 2.82 eV, (+1/0) 1.32 eV and (0/−1) 0.22 eV below HSE06's conduction-band bottom.", "At a charge of +3, with four unpaired electrons and 83% of the atoms' spin on one Co, it has 4 O at 1.73 to 1.98 Å, and one Al atom has moved 1.3 Å away from it. At a charge of +4, with five unpaired electrons and 67% of the atoms' spin on one Co, it has 5 O at 1.76 to 2.11 Å, and one Al atom has moved 1.3 Å away from it. At a charge of +2, with three unpaired electrons and 91% of the atoms' spin on one Co, it has 4 O at 1.87 to 2.07 Å, and one Al atom has moved 1.3 Å away from it. At a charge of +5, with six unpaired electrons and 57% of the atoms' spin on one Co, it has 6 O at 1.94 to 2.08 Å, and 2 Al atoms have moved 1.1 Å away from it. At a charge of +1, with two unpaired electrons and 94% of the atoms' spin on one Co, it has 4 O at 1.86 to 2.16 Å.", "The defect's own relaxation in DD-RSH-CAM gained 1.82 eV at +5, 1.93 eV at +4, 0.13 eV at +3, 0.13 eV at +2, 0.04 eV at +1, 0.24 eV at 0 and 1.08 eV at −1.", "At a charge of +3 the defect can capture an electron from the conduction-band bottom, which frees 5.82 eV. Its luminescence isn't settled, since its levels aren't, so these numbers are only for information. The atoms then move, by 1.8 amu^½ Å in mass-weighted distance, and give 1.34 eV to phonons, so the emission peaks at 4.48 eV. Of that relaxation, 0.42 eV is the correction for the cell's size, mostly for the ions' polarisation beyond it. The motion and its forces are only those within the cell. By the forces that set off that motion, the phonons' mean energy is 86 meV, and so the Huang–Rhys factor is 16. That makes the band 0.80 eV wide at half its height in the cold, and 0.83 eV at 300 K. The two states' parabolas cross 3.7 eV up, which is the classical barrier to capture without light. Any error in DD-RSH-CAM's gap passes into these energies.", "At a charge of −1 at least one starting structure didn't settle, or moved atoms too far out for this cell, and is left out. Where Co has a partly filled d or f shell, its levels are less sure, since its starting structures and spins come from semilocal functionals, and a hybrid too can misplace such a shell. That near the valence-band top, and at so high a charge, (+5/+4) may not lie in the gap at all, given the error of the correction for the cell's size. At a charge of +5 the correction for the cell's size is 3.9 eV. It takes the charge as a point, and hasn't been tested here at so high a charge, so what rests on that state is less sure than usual."]}, "run_times": ["HSE06 single point, with a search for lower states, in our DFT code, 2 runs (80 to 81 atoms): 205 to 1,091 s each on 8 vCPUs (AMD EPYC, Intel Xeon).", "HSE06 relaxation, with a search for lower states, in our DFT code, 16 runs (80 to 81 atoms): 130 to 2,658 s each on 8 vCPUs (AMD EPYC, Intel Xeon).", "HSE06 band edges of the host in our DFT code (80 atoms): 66 s on 16 vCPUs (AMD EPYC).", "HSE06 relaxation of the host's own cell in our DFT code (80 atoms): 94 s on 8 vCPUs (AMD EPYC).", "HSE06 band edges of the host in our DFT code (80 atoms): 434 s on 8 vCPUs (Intel Xeon).", "DD-RSH-CAM single point, with a search for lower states, in our DFT code, 2 runs (80 to 81 atoms): 325 to 2,828 s each on 8 vCPUs (AMD EPYC, Intel Xeon).", "DD-RSH-CAM relaxation, with a search for lower states, in our DFT code, 14 runs (80 to 81 atoms): 237 to 15,377 s each on 8 vCPUs (AMD EPYC, Intel Xeon).", "DD-RSH-CAM band edges of the host in our DFT code (80 atoms): 80 s on 16 vCPUs (AMD EPYC).", "DD-RSH-CAM relaxation of the host's own cell in our DFT code (80 atoms): 570 s on 8 vCPUs (Intel Xeon).", "DD-RSH-CAM band edges of the host in our DFT code (80 atoms): 540 s on 8 vCPUs (Intel Xeon)."]}